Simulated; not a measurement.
{"formula": "Cu2AsS4", "space_group": "I-42m", "property": "magnetic ground state among collinear orders", "method": {"name": "r²SCAN", "program": "dft", "known_error": "On metals with no moment on V to Ni or in an f shell in our tests, it told rightly whether a magnet has a net moment or is an antiferromagnet in 4 of 7, gave moments to 7 of 18 that have no magnetic order, and made weak magnets' moments several times too large. Its competing phases and elements may have used any of our builds. Put on one zero, their energies agreed within 0.13 meV per atom in nine of ten, but about one magnetic run in fifty ended in another state."}, "notes": ["The moments are spins alone, and a site's is that within a sphere whose radius is about 0.4 of its atom's shortest bond."], "caution": "Some of these results are doubtful; see the notes after them.", "values": {"magnetic_order": "ferromagnetic", "kind_of_order_is_decided_in_this_method": false, "net_moment_μB_per_formula_unit": 0.64, "magnetisation_T": 0.053, "site_moments_μB": {"Cu": 0.14, "S": 0.06}, "spin_polarisation_at_fermi_level_percent": -30, "list_of_orders": [{"order": "parallel spins", "energy_meV_per_magnetic_atom": 0}, {"order": "no moments", "energy_meV_per_magnetic_atom": 1.4}]}, "structure": {"cell": {"a": 5.344, "c": 9.795}, "sites": [["Cu", "4d", 0, 0.5, 0.25], ["As", "2a", 0, 0, 0], ["S", "8i", 0.245, 0.245, 0.1229]], "relaxed_in": "r²SCAN", "starting_structure": "a calculated one from the Alexandria database"}, "ground_state": {"method": "r²SCAN", "program": "dft", "energy_above_hull_meV_per_atom": 73}, "notes_on_the_results": {"notes": ["By their coarse meshes of k-points, the list's energies can be several meV off.", "The polarisation is averaged over about 0.1 eV, and is negative since it favours the minority spin.", "The magnetic order is undecided, since the lowest states are too close to rank with confidence. One of them has no moments, and the values are for another. DFT often gives a metal weak moments that the real one lacks, so this one's may not be real.", "This is the lowest state found from seven collinear starts. The list's distances and energies, per Cu, are from rougher runs with fewer k-points, on the structure relaxed from parallel spins. With the full k-points, and relaxed only where that promised a gain, the best other state lies 2.5 meV per Cu higher.", "It isn't a half-metal: the majority spin has a gap of 1.20 eV, but the Fermi level lies 0.23 eV below it."]}}